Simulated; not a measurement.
{"conductor": "OsAl (CsCl type)", "space_group": "Pm-3m (221)", "shape": "a free-standing (110) film", "atoms_in_the_bare_cut's_repeat": "AlOs", "nominal_thickness_nm_at_r²SCAN's_lattice": 0.21, "series": ["The (110) films of OsAl (CsCl type)"], "about": "The ballistic conductance counts the channels that are open along the current, with the atoms at rest. It's the most that this perfect periodic structure could pass, with ideal contacts, and isn't a resistivity: a real line conducts far less once it's longer than a mean free path, and roughness can scatter its surface's states most.", "method": "Plane-wave PAW DFT in VASP, in r²SCAN, PBEsol and RPBE, at 450 eV, with the datasets Al and Os, about 15 Å of vacuum and no dipole correction. The structure is r²SCAN's, and in PBEsol and RPBE it's scaled evenly to that method's own bulk volume, without being relaxed again. The self-consistent run, which gives the work function, has a Gaussian smearing of 0.06 eV, and k-points that span 60 Å or more. In its fixed potential we took the bands and their slopes at 1740 k-points in r²SCAN, on a mesh that is 4 times as fine near the Fermi level. Our own script then continued each level linearly across its cell of that mesh, found the chemical potential at 300 K, and averaged the number of open channels over the electrons' energies. The bulk's values are calculated likewise, along the same direction. The nominal thickness is that of a layer that holds the conductor's atoms at the bulk's mean volume for an atom. The excess energy is at 0 K, over as much of the bulk crystal as its atoms make. 1 fΩ m² is 10⁻¹⁵ Ω m², and one quantum is 77.5 µS.", "structure_found_by": "It's a flat cut through the crystal. It keeps r²SCAN's bulk lattice along its plane, in the shortest repeat. PBEsol relaxed all its atoms, both as cut and from a shaken start with no symmetry. The shaken one ended no lower, to within 3 meV, so r²SCAN then relaxed the other. Longer repeats and other packings weren't searched, so it needn't be the lowest form, and a real film might reconstruct or break up. r²SCAN's relaxation has 0.1 eV of smearing, and k-points that span 40 Å or more. With those it also tried a start with parallel moments. The cell is 0.484 eV lower with moments, so it was relaxed again with them, and the other methods start from those. Each method's final run also started from larger moments, whose state is taken, with no further relaxation, if it's over 3 meV lower. Another magnetic order may be lower still.", "tests": "Our sums gave free electrons' exact conductance within 1% in one, two and three dimensions, but they can miscount at a node or a small gap, usually upwards, unless the mesh there is very fine. Several metals' bulk conductances are within about 1% of those that a second code, our DFT code, gave by another method, and CoSi's and CuAl2's within 3%. A finer mesh moved most tested bulks' by at most about 1%. In seven films, of Cu, Ru, Mo, NiAl, MoP, CoSi and NbAs, a cutoff of 600 eV, 5 Å more vacuum, denser k-points or a finer mesh for the bands moved r²SCAN's conductance by at most 1.1%, its excess energy by 0.4% and its work function by 0.03 eV (0.7%). ", "lab_check": "The conductance hasn't been checked against measurements. The work functions missed our check, on 24 clean faces of ten elements, in films of 1.5 nm or more, against Derry, Kern and Worth's recommended values (as arXiv:1902.07811 quotes them). On average r²SCAN's were 0.28 eV (5.9%) off, PBEsol's 0.20 eV (4.2%) and RPBE's 0.41 eV (8.7%), mostly too low, where our mark was 5%. Their changes between faces were 38 to 43% off, against a mark of 35%, though about 89% had the right sign.", "doubts": ["Some of these results are doubtful; see the notes after them."], "results": {"r²SCAN": {"ballistic_conductance_along": {"[001]": {"in_quanta_of_2e2_over_h_per_nm_of_width": 3.25, "per_area_of_the_cross_section_per_fOhm_m2": 1.19, "the_bulk's_per_fOhm_m2": 1.26, "over_the_bulk's": 0.943, "quanta_with_the_chemical_potential_shifted_by_eV": {"-0.2": 4.48, "-0.1": 4.03, "+0.1": 3.12, "+0.2": 3.06}, "percent_in_the_up_spin": 36, "conductivity_over_the_bulk's_if_all_states_had_one_lifetime": 0.739}, "[1-10]": {"in_quanta_of_2e2_over_h_per_nm_of_width": 4.16, "per_area_of_the_cross_section_per_fOhm_m2": 1.52, "the_bulk's_per_fOhm_m2": 1.36, "over_the_bulk's": 1.12, "quanta_with_the_chemical_potential_shifted_by_eV": {"-0.2": 4.74, "-0.1": 4.4, "+0.1": 4.16, "+0.2": 4.18}, "percent_in_the_up_spin": 47, "conductivity_over_the_bulk's_if_all_states_had_one_lifetime": 1.56}}, "density_of_states_at_the_chemical_potential_per_eV_and_atom_of_the_conductor": 0.591, "the_bulk's_density_of_states": 0.623, "work_function_eV": 4.94, "excess_energy_eV_per_atom": 1.976, "excess_energy_per_nominal_surface_J_m2": 2.49, "moments_in_the_atoms'_spheres_muB": {"least": -0.04, "most": 1.59, "sum": 1.55}}, "PBEsol": {"lengths_scaled_by": 0.9991, "ballistic_conductance_along": {"[001]": {"in_quanta_of_2e2_over_h_per_nm_of_width": 4.55, "per_area_of_the_cross_section_per_fOhm_m2": 1.66, "the_bulk's_per_fOhm_m2": 1.27, "over_the_bulk's": 1.32, "quanta_with_the_chemical_potential_shifted_by_eV": {"-0.2": 4.95, "-0.1": 4.69, "+0.1": 4.81, "+0.2": 4.79}, "percent_in_the_up_spin": 40, "conductivity_over_the_bulk's_if_all_states_had_one_lifetime": 0.813}, "[1-10]": {"in_quanta_of_2e2_over_h_per_nm_of_width": 5.08, "per_area_of_the_cross_section_per_fOhm_m2": 1.86, "the_bulk's_per_fOhm_m2": 1.37, "over_the_bulk's": 1.36, "quanta_with_the_chemical_potential_shifted_by_eV": {"-0.2": 5.23, "-0.1": 5.19, "+0.1": 4.8, "+0.2": 4.47}, "percent_in_the_up_spin": 41, "conductivity_over_the_bulk's_if_all_states_had_one_lifetime": 1.49}}, "density_of_states_at_the_chemical_potential_per_eV_and_atom_of_the_conductor": 1.47, "the_bulk's_density_of_states": 0.643, "work_function_eV": 5.07, "excess_energy_eV_per_atom": 2.167, "excess_energy_per_nominal_surface_J_m2": 2.74, "moments_in_the_atoms'_spheres_muB": {"least": -0.02, "most": 1.16, "sum": 1.14}}, "RPBE": {"lengths_scaled_by": 1.0117, "ballistic_conductance_along": {"[001]": {"in_quanta_of_2e2_over_h_per_nm_of_width": 4.08, "per_area_of_the_cross_section_per_fOhm_m2": 1.47, "the_bulk's_per_fOhm_m2": 1.23, "over_the_bulk's": 1.2, "quanta_with_the_chemical_potential_shifted_by_eV": {"-0.2": 4.77, "-0.1": 4.48, "+0.1": 3.44, "+0.2": 3.49}, "percent_in_the_up_spin": 43, "conductivity_over_the_bulk's_if_all_states_had_one_lifetime": 0.795}, "[1-10]": {"in_quanta_of_2e2_over_h_per_nm_of_width": 4.59, "per_area_of_the_cross_section_per_fOhm_m2": 1.66, "the_bulk's_per_fOhm_m2": 1.33, "over_the_bulk's": 1.24, "quanta_with_the_chemical_potential_shifted_by_eV": {"-0.2": 5.05, "-0.1": 4.88, "+0.1": 4.33, "+0.2": 4.38}, "percent_in_the_up_spin": 43, "conductivity_over_the_bulk's_if_all_states_had_one_lifetime": 1.52}}, "density_of_states_at_the_chemical_potential_per_eV_and_atom_of_the_conductor": 1.15, "the_bulk's_density_of_states": 0.683, "work_function_eV": 4.75, "excess_energy_eV_per_atom": 1.785, "excess_energy_per_nominal_surface_J_m2": 2.2, "moments_in_the_atoms'_spheres_muB": {"least": -0.02, "most": 1.33, "sum": 1.31}}, "PBEsol+SOC": {"no_result": "It's magnetic in PBEsol, and we added spin–orbit coupling only where there are no moments."}}, "agreement_on_the_conductance_per_area": {"[001]": {"range_across_methods_as_percent_of_their_mean": 33, "it_is": "above the bulk's in some methods, and below it in others"}, "[1-10]": {"range_across_methods_as_percent_of_their_mean": 20, "it_is": "above the bulk's in every method"}}, "inside_the_film": {"about": "In r²SCAN. The shares of the conductance along [001] weigh each state by its projections on the atoms' spheres, which favour d orbitals.", "layers": 1, "percent_of_the_conductance_by_layer_from_the_top": [["AlOs", 100.0]]}, "structure_in_r²SCAN": {"repeat_A": [[2.9976, 0.0, 0.0], [0.0, 4.2392, 0.0]], "currents'_directions": {"[001]": [1.0, 0.0, 0.0], "[1-10]": [0.0, 1.0, 0.0]}, "atoms_A": [["Os", 1.499, 2.12, 7.5], ["Al", 0.0, 0.0, 7.5]], "their_moments_muB": [1.58, -0.04]}, "notes_on_the_results": {"doubts": ["The density hadn't fully settled in the relaxation's last step, so the structure and the moments that are listed with it are less sure.", "It has moments in r²SCAN, unlike the bulk in these runs. r²SCAN tends to overestimate a metal's moments, so they may be too large or spurious."]}, "run_times": ["r²SCAN relaxation of a bulk crystal, in VASP (2 atoms): 13 s on 16 vCPUs (AMD EPYC).", "r²SCAN bands of a bulk crystal, in VASP (2 atoms): 427 s on 16 vCPUs (AMD EPYC).", "PBEsol relaxation of a bulk crystal, in VASP, 2 runs (2 atoms): 7 to 10 s each on 16 vCPUs (AMD EPYC, Intel Xeon).", "PBEsol bands of a bulk crystal, in VASP (2 atoms): 176 s on 16 vCPUs (AMD EPYC).", "RPBE relaxation of a bulk crystal, in VASP, 2 runs (2 atoms): 8 to 12 s each on 16 vCPUs (AMD EPYC).", "RPBE bands of a bulk crystal, in VASP (2 atoms): 134 s on 16 vCPUs (Intel Xeon).", "PBEsol bands with spin–orbit coupling of a bulk crystal, in VASP (2 atoms): 697 s on 16 vCPUs (AMD EPYC).", "PBEsol relaxation of a film, in VASP, 2 runs (2 atoms): 14 to 37 s each on 16 vCPUs (AMD EPYC).", "r²SCAN relaxation of a film, in VASP, 2 runs (2 atoms): 34 to 163 s each on 16 vCPUs (AMD EPYC).", "r²SCAN single point of a film, in VASP, 2 runs (2 atoms): 173 to 221 s each on 16 vCPUs (Intel Xeon).", "r²SCAN bands of a film, in VASP (2 atoms): 1,267 s on 16 vCPUs (AMD EPYC).", "r²SCAN single point of a bulk crystal, in VASP (2 atoms): 202 s on 16 vCPUs (AMD EPYC).", "PBEsol bands of a film, in VASP (2 atoms): 312 s on 16 vCPUs (AMD EPYC).", "PBEsol single point of a film, in VASP (2 atoms): 69 s on 16 vCPUs (AMD EPYC).", "PBEsol single point of a bulk crystal, in VASP (2 atoms): 40 s on 16 vCPUs (Intel Xeon).", "RPBE bands of a film, in VASP (2 atoms): 728 s on 16 vCPUs (Intel Xeon).", "RPBE single point of a film, in VASP (2 atoms): 60 s on 16 vCPUs (Intel Xeon).", "RPBE single point of a bulk crystal, in VASP (2 atoms): 67 s on 16 vCPUs (Intel Xeon)."]}